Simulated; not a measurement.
{"series": "Ions by the loss of dmae from MCl3(dmae), in the gas", "what_changes": "the central atom, M", "about": "These values are gathered from the members' own records, and the series may have further members that aren't given here. A pair of members is compared in the methods that have both. The methods disagree on it if two put it in opposite orders, each by more than any stated margin, and it's otherwise too close to tell if one is within that margin. Signs are counted likewise. A percentage is null where the mean size is within the margin. Agreement between methods doesn't show that they're right.", "quantities": [{"quantity": "the threshold at 0 K of dissociative attachment, with the electron on what is lost, in eV", "methods_and_checks": ["A threshold is the least energy that an electron has to bring for the parts at rest, with no barrier or resonance calculated, and a negative one means that the step gives out energy. Single points in PySCF, in a triple-zeta basis with diffuse functions (quadruple zeta for CCSD(T)), on ωB97X-D3(BJ) structures, with a shared spin–orbit shift and, unless the value is vertical, zero-point energy. A member may never have been made. Each ion has the lowest form that any start reached. Other isomers weren't searched for, and may lie lower. Thresholds of attachment aren't checked against measurements."], "members": [{"member": "e⁻ + TiCl3(dmae) → TiCl3 + dmae⁻", "ωB97M-V": 2.5, "PBE0-D3(BJ)": 2.61, "r²SCAN-D4": 2.83, "B2GP-PLYP-D3(BJ)": 2.97}, {"member": "e⁻ + ZrCl3(dmae) → ZrCl3 + dmae⁻", "ωB97M-V": 3.86, "PBE0-D3(BJ)": 3.76, "r²SCAN-D4": 3.7, "B2GP-PLYP-D3(BJ)": 4.06}, {"member": "e⁻ + SiCl3(dmae) → SiCl3 + dmae⁻", "ωB97M-V": 3.39, "PBE0-D3(BJ)": 3.13, "r²SCAN-D4": 3.01, "B2GP-PLYP-D3(BJ)": 3.33}, {"member": "e⁻ + GeCl3(dmae) → GeCl3 + dmae⁻", "ωB97M-V": 2.03, "PBE0-D3(BJ)": 1.93, "r²SCAN-D4": 1.82, "B2GP-PLYP-D3(BJ)": 2.16}, {"member": "e⁻ + SnCl3(dmae) → SnCl3 + dmae⁻", "ωB97M-V": 1.99, "PBE0-D3(BJ)": 1.86, "r²SCAN-D4": 1.79, "B2GP-PLYP-D3(BJ)": 2.07}], "agreement": {"margin": 0.05, "all methods": {"on_each_member's_sign": {"agree": 5, "disagree": 0}, "on_each_pair's_order": {"agree": 9, "disagree": 0, "too_close_to_tell": 1}}, "PBE0-D3(BJ) against ωB97M-V": {"on_each_member's_sign": {"agree": 5, "disagree": 0}, "on_each_pair's_order": {"agree": 9, "disagree": 0, "too_close_to_tell": 1}, "mean_difference": -0.096, "mean_absolute_difference_as_percent_of_the_mean_size": 5.1, "mean_absolute_difference_in_changes_between_members_as_percent_of_their_mean_size": 15.1}, "r²SCAN-D4 against ωB97M-V": {"on_each_member's_sign": {"agree": 5, "disagree": 0}, "on_each_pair's_order": {"agree": 9, "disagree": 0, "too_close_to_tell": 1}, "mean_difference": -0.124, "mean_absolute_difference_as_percent_of_the_mean_size": 9.3, "mean_absolute_difference_in_changes_between_members_as_percent_of_their_mean_size": 28.8}, "B2GP-PLYP-D3(BJ) against ωB97M-V": {"on_each_member's_sign": {"agree": 5, "disagree": 0}, "on_each_pair's_order": {"agree": 9, "disagree": 0, "too_close_to_tell": 1}, "mean_difference": 0.164, "mean_absolute_difference_as_percent_of_the_mean_size": 6.8, "mean_absolute_difference_in_changes_between_members_as_percent_of_their_mean_size": 23.1}}}, {"quantity": "the threshold at 0 K of dissociative ionisation, in eV", "methods_and_checks": ["A threshold is the least energy that an electron has to bring for the parts at rest, with no barrier or resonance calculated, and a negative one means that the step gives out energy. Single points in PySCF, in a triple-zeta basis with diffuse functions (quadruple zeta for CCSD(T)), on ωB97X-D3(BJ) structures, with a shared spin–orbit shift and, unless the value is vertical, zero-point energy. A member may never have been made. Each ion has the lowest form that any start reached. Other isomers weren't searched for, and may lie lower. The check that follows covers only the members that are marked as within it. On 16 measured thresholds of dissociative ionisation (of halomethanes, three hydrides and three carbonyls), ωB97M-V is off by a mean of 0.25 eV (2.1%), which passes the limit of 3% that was set beforehand, as do its trends."], "members": [{"member": "e⁻ + TiCl3(dmae) → TiCl3⁺ + dmae + 2 e⁻", "ωB97M-V": 13.41, "PBE0-D3(BJ)": 13.15, "r²SCAN-D4": 13.0, "B2GP-PLYP-D3(BJ)": 13.55}, {"member": "e⁻ + ZrCl3(dmae) → ZrCl3⁺ + dmae + 2 e⁻", "ωB97M-V": 13.49, "PBE0-D3(BJ)": 13.14, "r²SCAN-D4": 12.98, "B2GP-PLYP-D3(BJ)": 13.7}, {"member": "e⁻ + SiCl3(dmae) → SiCl3⁺ + dmae + 2 e⁻", "ωB97M-V": 12.88, "PBE0-D3(BJ)": 12.65, "r²SCAN-D4": 12.49, "B2GP-PLYP-D3(BJ)": 12.98}, {"member": "e⁻ + GeCl3(dmae) → GeCl3⁺ + dmae + 2 e⁻", "ωB97M-V": 12.26, "PBE0-D3(BJ)": 12.02, "r²SCAN-D4": 11.92, "B2GP-PLYP-D3(BJ)": 12.44}, {"member": "e⁻ + SnCl3(dmae) → SnCl3⁺ + dmae + 2 e⁻", "ωB97M-V": 12.4, "PBE0-D3(BJ)": 12.12, "r²SCAN-D4": 12.07, "B2GP-PLYP-D3(BJ)": 12.57}], "agreement": {"margin": 0.05, "all methods": {"on_each_member's_sign": {"agree": 5, "disagree": 0}, "on_each_pair's_order": {"agree": 9, "disagree": 0, "too_close_to_tell": 1}}, "PBE0-D3(BJ) against ωB97M-V": {"on_each_member's_sign": {"agree": 5, "disagree": 0}, "on_each_pair's_order": {"agree": 9, "disagree": 0, "too_close_to_tell": 1}, "mean_difference": -0.272, "mean_absolute_difference_as_percent_of_the_mean_size": 2.1, "mean_absolute_difference_in_changes_between_members_as_percent_of_their_mean_size": 8.1}, "r²SCAN-D4 against ωB97M-V": {"on_each_member's_sign": {"agree": 5, "disagree": 0}, "on_each_pair's_order": {"agree": 9, "disagree": 0, "too_close_to_tell": 1}, "mean_difference": -0.396, "mean_absolute_difference_as_percent_of_the_mean_size": 3.1, "mean_absolute_difference_in_changes_between_members_as_percent_of_their_mean_size": 12.4}, "B2GP-PLYP-D3(BJ) against ωB97M-V": {"on_each_member's_sign": {"agree": 5, "disagree": 0}, "on_each_pair's_order": {"agree": 10, "disagree": 0}, "mean_difference": 0.16, "mean_absolute_difference_as_percent_of_the_mean_size": 1.2, "mean_absolute_difference_in_changes_between_members_as_percent_of_their_mean_size": 7.5}}}, {"quantity": "the threshold at 0 K of dissociative attachment, with the electron on what remains, in eV", "methods_and_checks": ["A threshold is the least energy that an electron has to bring for the parts at rest, with no barrier or resonance calculated, and a negative one means that the step gives out energy. Single points in PySCF, in a triple-zeta basis with diffuse functions (quadruple zeta for CCSD(T)), on ωB97X-D3(BJ) structures, with a shared spin–orbit shift and, unless the value is vertical, zero-point energy. A member may never have been made. Each ion has the lowest form that any start reached. Other isomers weren't searched for, and may lie lower. Thresholds of attachment aren't checked against measurements."], "members": [{"member": "e⁻ + TiCl3(dmae) → TiCl3⁻ + dmae", "ωB97M-V": 2.06, "PBE0-D3(BJ)": 2.14, "r²SCAN-D4": 2.5, "B2GP-PLYP-D3(BJ)": 2.8}, {"member": "e⁻ + ZrCl3(dmae) → ZrCl3⁻ + dmae", "note": "The methods disagree on the spin of ZrCl3⁻: the triplet is lower in PBE0-D3(BJ), by up to 0.02 eV. The relaxed ZrCl3⁻ is taken as the singlet in every method. In the reference determinant of B2GP-PLYP-D3(BJ), ZrCl3⁻ is a mixture of spins (⟨S²⟩ is 0.62, against 0.00 for a pure singlet), which makes B2GP-PLYP-D3(BJ) less sure.", "ωB97M-V": 4.18, "PBE0-D3(BJ)": 4.04, "r²SCAN-D4": 3.92, "B2GP-PLYP-D3(BJ)": 4.58}, {"member": "e⁻ + SiCl3(dmae) → SiCl3⁻ + dmae", "ωB97M-V": 2.1, "PBE0-D3(BJ)": 1.91, "r²SCAN-D4": 1.82, "B2GP-PLYP-D3(BJ)": 2.3}, {"member": "e⁻ + GeCl3(dmae) → GeCl3⁻ + dmae", "ωB97M-V": -0.11, "PBE0-D3(BJ)": -0.24, "r²SCAN-D4": -0.39, "B2GP-PLYP-D3(BJ)": 0.17}, {"member": "e⁻ + SnCl3(dmae) → SnCl3⁻ + dmae", "ωB97M-V": -0.36, "PBE0-D3(BJ)": -0.56, "r²SCAN-D4": -0.69, "B2GP-PLYP-D3(BJ)": -0.24}], "agreement": {"margin": 0.05, "all methods": {"on_each_member's_sign": {"agree": 4, "disagree": 1}, "on_each_pair's_order": {"agree": 9, "disagree": 0, "too_close_to_tell": 1}}, "PBE0-D3(BJ) against ωB97M-V": {"on_each_member's_sign": {"agree": 5, "disagree": 0}, "on_each_pair's_order": {"agree": 9, "disagree": 0, "too_close_to_tell": 1}, "mean_difference": -0.116, "mean_absolute_difference_as_percent_of_the_mean_size": 8.4, "mean_absolute_difference_in_changes_between_members_as_percent_of_their_mean_size": 5.5}, "r²SCAN-D4 against ωB97M-V": {"on_each_member's_sign": {"agree": 5, "disagree": 0}, "on_each_pair's_order": {"agree": 9, "disagree": 0, "too_close_to_tell": 1}, "mean_difference": -0.142, "mean_absolute_difference_as_percent_of_the_mean_size": 18.0, "mean_absolute_difference_in_changes_between_members_as_percent_of_their_mean_size": 13.8}, "B2GP-PLYP-D3(BJ) against ωB97M-V": {"on_each_member's_sign": {"agree": 4, "disagree": 1}, "on_each_pair's_order": {"agree": 9, "disagree": 0, "too_close_to_tell": 1}, "mean_difference": 0.348, "mean_absolute_difference_as_percent_of_the_mean_size": 19.8, "mean_absolute_difference_in_changes_between_members_as_percent_of_their_mean_size": 12.8}}}]}